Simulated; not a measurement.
{"formula": "AgInAlSe4", "space_group": "I-4", "property": "relaxed structure and formation energy", "method": {"name": "r²SCAN+rVV10", "program": "dft"}, "notes": ["A learned potential took the relaxation's first steps, and DFT finished it. No distortion of lower symmetry was looked for, except any that an order of spins or orbitals brings, so the crystal may be unstable against one.", "The hull is built from a list of measured and predicted phases of these elements, in the same method. Most of those were relaxed by a learned potential and then loosely by DFT, which in a few left the potential's cell as it was.", "In our tests the cohesive energies of 22 transition metals missed by 0.4 eV per atom on average, and a compound carries its elements' errors in proportion.", "The states at the Fermi level are averaged over about 0.1 eV.", "The formation energy is relative to fcc Ag, fcc In, fcc Al and trigonal Se.", "Our list of phases has no other structure of this formula, so none was compared."], "caution": "Some of these results are doubtful; see the notes after them.", "values": {"formation_energy_eV_per_atom": -0.545, "energy_above_hull_meV_per_atom": 104, "cohesive_energy_eV_per_atom": 3.45, "band_gap_eV": 0.0, "states_at_fermi_level_per_eV_per_atom": 0.89, "unenhanced_sommerfeld_coefficient_mJ_per_K2_per_mol_of_atoms": 2.1, "density_g_per_cm3": 5.14, "volume_Å3_per_atom": 26.11, "magnetic_order": "ferromagnetic", "kind_of_order_is_decided_in_this_method": false, "net_moment_μB_per_formula_unit": 0.54, "dimensions_of_bonding": 3, "is_polar": false, "nearest_neighbours_Å": {"Al–Se": 2.4, "Ag–Se": 2.59, "In–Se": 2.6}, "neighbours": {"Ag": "4 Se at 2.59 Å [AgSe₄ tetrahedron, angles 102 to 114°]", "In": "4 Se at 2.60 Å [InSe₄ tetrahedron, angles 102 to 113°]", "Al": "4 Se at 2.40 Å [AlSe₄ tetrahedron, angles 104 to 121°]", "Se": "1 Al at 2.40 Å, 1 Ag at 2.59 Å and 1 In at 2.60 Å"}, "lowest_mixture_of_other_formulas": [{"formula": "AgAlSe2", "space_group": "I-42d", "share_of_atoms": 0.429, "formation_energy_eV_per_atom": -0.712, "structure_is_from": "the Materials Project"}, {"formula": "AgIn3Se5", "space_group": "P1", "share_of_atoms": 0.321, "formation_energy_eV_per_atom": -0.6, "structure_is_by_analogy": true}, {"formula": "InAlSe3", "space_group": "P6_1", "share_of_atoms": 0.179, "formation_energy_eV_per_atom": -0.847, "structure_is_from": "the Materials Project"}, {"formula": "Se", "share_of_atoms": 0.071}], "energy_above_that_mixture_meV_per_atom": 104}, "structure": {"cell": {"a": 5.693, "c": 11.279}, "sites": [["Ag", "2a", 0, 0, 0], ["In", "2b", 0, 0, 0.5], ["Al", "2c", 0, 0.5, 0.25], ["Se", "8g", 0.2398, 0.2585, 0.8551]], "relaxed_in": "r²SCAN+rVV10", "before_relaxation": {"source": "a calculated one from the Alexandria database", "space_group": "I-4", "cell": {"a": 5.846, "c": 11.324}, "sites": [["Ag", "2a", 0, 0, 0], ["In", "2b", 0, 0, 0.5], ["Al", "2c", 0, 0.5, 0.25], ["Se", "8g", 0.2442, 0.2543, 0.8559]]}}, "notes_on_the_results": {"notes": ["In a separate calculation of its elastic constants at 0 K, a strain lowered the structure's energy, so it came out mechanically unstable. These values are for it undistorted.", "Through its 4 Se, Ag shares corners with 4 In and 4 Al. Through its 4 Se, In shares corners with 4 Ag and 4 Al. Through its 4 Se, Al shares corners with 4 Ag and 4 In.", "The magnetic order is undecided, since no order with opposed spins was tried. DFT often gives a metal weak moments that the real one lacks, so this one's may not be real."], "on_the_method": {"known_error": "On compounds with a large volume per atom in our tests, it missed measured formation enthalpies by 0.06 eV per atom and volumes by 1.7% on average. Its competing phases and elements may have used any of our builds. Put on one zero, their energies agreed within 0.13 meV per atom in nine of ten, but about one magnetic run in fifty ended in another state."}}, "run_times": {"relaxation_and_ground_state": ["The learned potential PET-MAD, first guess at the structure, which DFT may not use (7 atoms): 10 s on 4 vCPUs (Intel Xeon).", "r²SCAN+rVV10 single point, 5 runs (7 atoms): from 11 s (6×6×6 k-mesh, light settings) to 22 s (432 k-points) on 4 vCPUs (AMD EPYC), summing to 85 s.", "r²SCAN+rVV10 single point (7 atoms, 432 k-points, spin-polarised): 18 s on 16 vCPUs (AMD EPYC).", "r²SCAN+rVV10 relaxation (7 atoms, 200 k-points, spin-polarised, 6 steps): 18 s on 16 vCPUs (AMD EPYC).", "r²SCAN+rVV10 single point with band energies, 2 runs (7 atoms, 432 k-points, spin-polarised): 17 s (bands at 3 k-points) and 24 s (bands at 150 k-points) on 16 vCPUs (AMD EPYC).", "Together these used 27 vCPU-minutes."]}}